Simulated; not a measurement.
{"formula": "SnMoO4", "space_group": "Cmmm", "property": "quasiparticle band gap", "method": {"name": "G₀W₀ from HSE06, without phonons or spin–orbit coupling", "program": "VASP 6.6.1", "known_error": "We have no test on such magnets, and in our tests on 15 magnetic insulators of 3d metals, G₀W₀ from HSE06 was within 0.45 eV of the measured gap, mostly an optical one, in five of divalent manganese, and 0.8 to 1.8 eV too wide in the others, but in one more, which r²SCAN leaves nearly without a gap, it was 1.1 eV too narrow."}, "notes": ["The remaining notes are on the crystal's structure and ground state.", "Without a U, r²SCAN can turn an insulating oxide or halide with moments into a metal.", "r²SCAN can give a metal moments that are too large, or that the real one lacks, and can choose the wrong order."], "caution": "The crystal's structure or ground state is in some doubt; see the notes after the results.", "values": {"band_gap_eV": null}, "structure": {"cell": {"a": 6.681, "b": 6.648, "c": 3.196}, "sites": [["Sn", "2a", 0, 0, 0], ["Mo", "2c", 0.5, 0, 0.5], ["O", "4h", 0.1971, 0, 0.5], ["O", "4i", 0, 0.3108, 0]], "relaxed_in": "r²SCAN", "starting_structure": "a calculated one from the Alexandria database"}, "ground_state": {"method": "r²SCAN", "program": "our DFT code", "energy_above_hull_meV_per_atom": 98, "band_gap_eV": 0.0, "band_gap_with_spin_orbit_eV": 0.0, "magnetic_order": "ferromagnetic", "kind_of_order_is_decided_in_this_method": false}, "notes_on_the_results": {"notes": ["G₀W₀ gives no result, since VASP's run in HSE06 ended with no gap, and so would screen the crystal as a metal. The ground state has a gap, so that run settled in another state.", "The remaining notes are on the crystal's structure and ground state.", "Learned potentials relaxed some other structures of this formula and put them higher, and DFT didn't calculate them, so one may still be lower.", "The magnetic order is undecided, since the lowest states are too close to rank with confidence."]}, "run_times": {"this_property": ["Our DFT code, HSE06 single point with band energies (6 atoms, 216 k-points, bands at 10 k-points, spin-polarised): 28 s on 16 vCPUs (AMD EPYC).", "Our DFT code, PBEsol+U single point, 3 runs (6 atoms, 45 k-points, spin-polarised): 3 to 7 s each on 4 vCPUs, summing to 14 s.", "Our DFT code, PBEsol+U search for the lowest filling of the orbitals (6 atoms, 45 k-points, spin-polarised, light settings): 19 s on 4 vCPUs (AMD EPYC).", "Our DFT code, PBEsol+U single point, 2 runs (6 atoms, 45 k-points, spin-polarised): 5 to 10 s each on 4 vCPUs (Intel Xeon).", "Our DFT code, HSE06 single point with band energies (6 atoms, 216 k-points, bands at 10 k-points, spin-polarised): 3.5 min on 16 vCPUs (AMD EPYC)."]}}